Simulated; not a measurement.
{"formula": "Sc6Te2Se", "space_group": "C2/m", "property": "surface energy and work function", "of": {"face": "(0 1 0)", "termination": "Sc6Te2Se, with Sc6Te2Se at 1.93 Å beneath it as cut"}, "method": {"name": "r²SCAN on a slab", "program": "dft", "known_error": "In our r²SCAN tests, work functions were 0.2 eV too low on average and up to 0.7 (37 faces of 16 crystals), and five elements' mean surface energies within 21% of measurement; compounds' are untested."}, "notes": ["The surface stress is rough: in our test on one face of a metal, it went from 0.8 to 1.9 N/m with the mesh and the thickness.", "The cut breaks 15.0 Sc–Sc (3.19 to 3.53 Å), 11.3 Sc–Te (2.95 to 3.02 Å) and 3.8 Sc–Se (2.62 Å) bonds per nm², for the two new faces together.", "The slab is bare and stoichiometric. A learned potential (PET-OMat) chose its cut and starting positions, from which r²SCAN relaxed it. A reconstruction may have been missed, and no other thickness was tried.", "The values leave out spin–orbit coupling."], "structure": {"cell": {"a": 11.52, "b": 3.858, "c": 9.245, "beta": 93.31}, "sites": [["Sc", "4i", 0.0482, 0, 0.2867], ["Sc", "4i", 0.3565, 0, 0.0603], ["Sc", "4i", 0.3627, 0, 0.4556], ["Te", "4i", 0.2533, 0, 0.747], ["Se", "2a", 0, 0, 0]], "relaxed_in": "r²SCAN", "starting_structure": "a calculated one from the Alexandria database", "slab": {"atoms": 54, "thickness_A": 11.6, "surface_cell": {"a": 9.25, "b": 11.52, "gamma": 86.7}}}, "values": {"surface_energy_J_per_m2": 1.18, "work_function_eV": 3.14, "tensile_surface_stress_averaged_over_directions_N_per_m": 1.0, "outer_atoms_move_out_from_slab_middle_A": {"Sc": {"least": -0.32, "greatest": 0.01}, "Te": 0.11, "Se": 0.2}}, "ground_state": {"method": "r²SCAN", "program": "dft", "energy_above_hull_meV_per_atom": 28, "magnetic_order": "none"}, "run_times": {"this_property": ["The learned potential PET-OMat, first guess at the structure, which DFT may not use (9 atoms): 11 s on 4 vCPUs (Intel Xeon).", "The learned potential PET-OMat, screening and relaxations of candidate slabs, 3 runs (at most 112 atoms): from 34 s (1 face) to 3.9 min (16 faces) on 16 vCPUs (AMD EPYC), summing to 5.1 min.", "r²SCAN relaxation in a fixed cell, 2 runs (cell with vacuum): 5 s (36 atoms, 20 k-points, 6 steps) and 6 s (18 atoms, 60 k-points, 7 steps) on one H100 GPU.", "r²SCAN relaxation in a fixed cell (54 atoms, 16 k-points, cell with vacuum, 6 steps): 3.5 min on 16 vCPUs (Intel Xeon).", "r²SCAN single point, 4 runs: from 72 s (9 atoms, 1,008 k-points) to 3.6 min (36 atoms, 42 k-points, cell with vacuum) on 4 vCPUs, summing to 9.6 min.", "r²SCAN single point, 2 runs: 64 s (9 atoms, 1,020 k-points) and 2.6 min (54 atoms, 30 k-points, cell with vacuum) on 16 vCPUs (Intel Xeon).", "Together these used 3.9 vCPU-hours and 11 s of an H100.", "These runs were for 3 cuts of its faces together."]}}